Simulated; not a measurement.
{"formula": "Sb2AsSe", "space_group": "Cm", "property": "relaxed structure and formation energy", "method": {"name": "r²SCAN+rVV10", "program": "dft", "known_error": "On layered crystals in our tests, it missed measured formation enthalpies by 0.08 eV per atom and volumes by 1.9% on average. Its competing phases and elements may have used any of our builds. Put on one zero, their energies agreed within 0.13 meV per atom in nine of ten, but about one magnetic run in fifty ended in another state."}, "notes": ["The values with spin–orbit coupling rest on a further run, with no atom moved. All the others leave it out.", "The hull is built from a list of measured and predicted phases of these elements, in the same method. Most of those were relaxed by a learned potential and then loosely by DFT, which in a few left the potential's cell as it was.", "The states at the Fermi level are averaged over about 0.1 eV.", "A label such as Sb1 counts that element's sites, in the structure's order.", "The formation energy is relative to rhombohedral Sb, grey As and trigonal Se.", "Our list of phases has no other structure of this formula, so none was compared."], "structure": {"cell": {"a": 11.956, "b": 3.894, "c": 4.493, "beta": 94.84}, "sites": [["Sb", "2a", 0, 0, 0], ["Sb", "2a", 0.2555, 0, 0.3739], ["As", "2a", 0.4813, 0, 0.4033], ["Se", "2a", 0.7648, 0, 0.8702]], "relaxed_in": "r²SCAN+rVV10", "before_relaxation": {"source": "a calculated one from the Alexandria database", "space_group": "Cm", "cell": {"a": 12.093, "b": 3.914, "c": 4.562, "beta": 94.4}, "sites": [["Sb", "2a", 0, 0, 0], ["Sb", "2a", 0.2596, 0, 0.3866], ["As", "2a", 0.486, 0, 0.4089], ["Se", "2a", 0.7667, 0, 0.8819]]}}, "values": {"formation_energy_eV_per_atom": -0.01, "energy_above_hull_meV_per_atom": 118, "cohesive_energy_eV_per_atom": 2.85, "band_gap_eV": 0.0, "states_at_fermi_level_per_eV_per_atom": 0.31, "unenhanced_sommerfeld_coefficient_mJ_per_K2_per_mol_of_atoms": 0.74, "density_g_per_cm3": 6.33, "volume_Å3_per_atom": 26.05, "magnetic_order": "none", "formation_energy_with_spin_orbit_eV_per_atom": -0.007, "band_gap_with_spin_orbit_eV": 0.0, "states_at_fermi_level_with_spin_orbit_per_eV_per_atom": 0.32, "dimensions_of_bonding": 2, "is_polar": true, "nearest_neighbours_Å": {"Sb–As": 2.68, "Sb–Se": 2.82}, "neighbours": {"Sb1": "4 As (2 at 2.68 and 2 at 3.31 Å) and 1 Se at 2.82 Å", "Sb2": "1 As at 2.69 Å and 4 Se (2 at 2.96 and 2 at 2.99 Å) [SbAsSe₄ square pyramid]", "As": "5 Sb (2 at 2.68, 1 at 2.69 and 2 at 3.31 Å)", "Se": "5 Sb (1 at 2.82, 2 at 2.96 and 2 at 2.99 Å)"}, "shortest_distances_of_other_pairs_Å": {"Sb–Sb": 3.36}, "lowest_mixture_of_other_formulas": [{"formula": "Sb2AsSe2", "space_group": "C2/m", "share_of_atoms": 0.625, "formation_energy_eV_per_atom": -0.2, "structure_is_from": "our own calculations"}, {"formula": "SbAs", "space_group": "R3m", "share_of_atoms": 0.25, "formation_energy_eV_per_atom": -0.011, "structure_is_from": "the Materials Project"}, {"formula": "Sb", "share_of_atoms": 0.125}], "energy_above_that_mixture_meV_per_atom": 118}, "notes_on_the_results": {"notes": ["DFT reaches this structure both by itself and after a learned potential has taken the relaxation's first steps. No distortion of lower symmetry was looked for, except any that an order of spins or orbitals brings, so the crystal may be unstable against one.", "Through its 4 As and 1 Se, Sb1 shares edges with 8 Sb, and corners with 4 Sb (Sb–As–Sb 166°). Through its 1 As and 4 Se, Sb2 shares edges with 8 Sb, and corners with 4 Sb (Sb–Se–Sb 176°).", "The strongest bonds, judged by their lengths, form layers, and the shortest contact between those is Sb–Sb at 3.36 Å.", "No lower state came from starting with parallel or opposed spins."]}, "run_times": {"relaxation_and_ground_state": ["The learned potential PET-MAD, first guess at the structure, which DFT may not use (4 atoms): 12 s on 4 vCPUs (AMD EPYC).", "r²SCAN+rVV10 single point, 7 runs (4 atoms): from 6 s (100 k-points, spin-polarised) to 13 s (324 k-points, spin-polarised, light settings) on 4 vCPUs, summing to 68 s.", "r²SCAN+rVV10 single point, 4 runs (8 atoms, spin-polarised, light settings): from 6 s (162 k-points) to 18 s (160 k-points) on 16 vCPUs, summing to 40 s.", "r²SCAN+rVV10 relaxation, 5 runs (4 atoms): from 10 s (144 k-points, 7 steps) to 51 s (384 k-points, 11 steps) on 4 vCPUs (Intel Xeon), summing to 2.6 min.", "r²SCAN+rVV10 relaxation (4 atoms, 2,112 k-points, 12 steps): 8 s on one H100 GPU.", "r²SCAN+rVV10 single point with band energies (4 atoms, 480 k-points, bands at 577 k-points): 44 s on 4 vCPUs (Intel Xeon 6975P-C).", "r²SCAN+rVV10 single point with density of states (4 atoms, 1,500 k-points): 46 s on 4 vCPUs (AMD EPYC).", "r²SCAN+rVV10+SOC single point with density of states (4 atoms, 1,500 k-points): 31 s on 16 vCPUs (AMD EPYC).", "Together these used 41 vCPU-minutes and 8 s of an H100."]}}